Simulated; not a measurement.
{"formula": "ZrGa3", "space_group": "I4/mmm", "property": "optical response and colour of a metal", "method": {"name": "r²SCAN", "program": "dft", "known_error": "In our tests on 21 metals, its reflectance near 633 nm missed the measured one by 4 percentage points in the median, but by 19 to 28 in copper, TiN and AuAl₂, and in an earlier test by 38 in VN."}, "notes": ["The spectrum is that of independent particles, without local fields or spin–orbit coupling. The free electrons' damping isn't calculated, but taken as 0.1 eV. The transitions between bands are smeared by 0.1 eV, and their lifetimes, which would smooth peaks and dips, are left out.", "A reflectance is a flat surface's at normal incidence, and the colour is that of its mirror reflection in daylight. They and ε are means over polarisations. The film is free-standing and has that mean ε, and the sunlight is AM1.5G. The sphere is far smaller than the wavelength, and a value for a range is a mean over photon energy.", "The lowest plasmon is taken as the first energy at which ε₁ rises through zero with an ε₂ under 2, or under 5 if that zero is sharp. The strongest peak of energy loss can lie far higher. Over 8 eV ε₁ often grazes zero, so the plasmon can be many eV wide, and another zero could have counted. Its energy hasn't been tested against measurement."], "caution": "The crystal's structure or ground state is in some doubt; see the notes after the results.", "values": {"unscreened_plasma_energy_of_free_electrons_eV": 5.25, "least_unscreened_plasma_energy_over_polarisations_eV": 4.93, "polarisation_of_plasmon_and_onset": "none, as they are those of the mean ε", "lowest_plasmon_eV": 15.29, "interband_onset_eV": null, "reflectance_percent": {"450 nm": 60, "550 nm": 56, "633 nm": 51, "650 nm": 51}, "permittivity_at_633_nm": {"ε1": 17, "ε2": 23}, "interband_ε2": {"0.5 eV": 19, "0.75 eV": 14, "1 eV": 14, "1.25 eV": 15, "1.5 eV": 20, "2 eV": 23, "3 eV": 31, "5 eV": 11}, "colour_CIELAB": {"L*": 79, "a*": -2, "b*": -4, "C*": 4}, "sunlight_absorbed_by_an_opaque_piece_percent": 44, "daylight_through_a_10_nm_film_percent": 14, "width_of_hyperbolic_range_eV": 0.0, "absorption_of_a_small_sphere_in_water_um2_per_um3": {"400 to 700 nm": 7.0, "700 to 1350 nm": 4.9}, "mean_interband_ε2_from_800_to_2500_nm": 16}, "structure": {"cell": {"a": 3.883, "c": 9.12}, "sites": [["Zr", "2a", 0, 0, 0], ["Ga", "2b", 0, 0, 0.5], ["Ga", "4d", 0, 0.5, 0.25]], "relaxed_in": "r²SCAN", "starting_structure": "a calculated one from the Materials Project"}, "ground_state": {"method": "r²SCAN", "program": "dft", "energy_above_hull_meV_per_atom": 12, "magnetic_order": "none"}, "notes_on_the_results": {"notes": ["The free electrons' plasma energy is 5.25 eV (5.4 across c and 4.9 along c). The mean ε₁ first rises through zero at 1.00 eV, but with an ε₂ of 17 that is too damped to count as a plasmon. The lowest zero that is sharp, or has little loss, is the plasmon at 15.29 eV.", "Up to 8 eV, the mean ε₂ of the transitions between bands has a local peak of 33 at 2.7 eV. It is already over 1 at 0.3 eV, the lowest energy that is looked at, so no onset is given. A clear window, in which it stays under 1 just above the plasmon, is looked for only where the plasmon lies under 5 eV.", "At 633 nm, depending on the polarisation, it reflects 49% across c and 55% along c, a contrast of 6 points.", "Between 0.5 and 5 eV, a small sphere of it in water absorbs with its most prominent peak at 1.04 eV, where its cross-section for each volume is 6.0 μm² per μm³ and ε is −0.53 + 17i for the polarisation that absorbs most. By 5 eV that cross-section has risen further, to 41. The sphere's plasmon needs ε₁ near −3.5 and a small ε₂.", "From 2.70 eV to 3.12 eV, ε₁ is negative for one polarisation and positive for another, and that is the widest of several such stretches. But to count as hyperbolic it has to be larger in size than ε₂ in both, and no such range is 0.05 eV wide. Within that stretch it comes nearest at 2.86 eV, where ε is 5.6 + 35i across c and −4.8 + 29i along c.", "The remaining notes are on the crystal's structure and ground state.", "The crystal lies 12 meV per atom above another structure of this formula, one from the Materials Project in space group I4/mmm too but with its atoms arranged differently."]}, "run_times": {"this_property": ["r²SCAN single point with independent-particle optics (4 atoms, 864 k-points, 27 empty bands): 1.8 min on 4 vCPUs (AMD EPYC)."]}}